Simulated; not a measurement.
{"material": "amorphous SiO₂/largely crystalline HfO₂ with an oxide layer of 50% Ge and 50% Ra", "family": "dipole layers between amorphous silica and largely crystalline hafnia", "design": {"dopant": "Ra", "codopant": "Ge", "share": 50}, "added_cations_1e14_per_cm2": {"Ge": 3.63, "Ra": 3.63}, "method": "Learned potentials made this structure. NEP89 quenched the two films, and PET-MAD relaxed them, and then, with every mass set to 25 u, melted the middle of the stack at 5000 K, held it at 3200 K for 4.5 ps, cooled it to 1400 K in 9 ps and then to 100 K, and relaxed it. r²SCAN at 500 eV (PAW, Γ point, dipole correction) then relaxed it for up to 12 steps, towards 0.12 eV/Å. Atoms tagged 0 stayed where the potentials put them, and those tagged 2 moved as one body. The undoped stacks' and crystalline oxides' values were calculated beforehand in the DFT code, with the same PAW files. A threshold shift is the vacuum step of a blank, which is the same stack with a layer of HfO₂, less this stack's.", "check_against_measurements": "This method missed its check: for six elements, differences between mean shifts were 0.32 V off, where 0.25 was allowed and predicting no change gives 0.44. That supports a large change's direction, and not its size. The other quantities are unchecked. No measured shift was compared for Ge. No measured shift was compared for Ra.", "limits": "There is no silicon channel, gate metal or fixed charge, and the layer was put at the interface by hand. The potentials have no explicit long-range electrostatics. PET-MAD's energies favour large dipoles more than r²SCAN's do, so it probably exaggerates differences between layers. The slab's free faces can set its gap. The melt's height is fixed by an assumed volume for each oxide, which the added thickness mostly repeats.", "note": "This is one small glass. Its step scatters from glass to glass by 0.6 to 1.2 V, depending on the layer, so only the mean of many is a prediction. A state's shares are as the DFT code divides it among the atoms, and another division would give other shares.", "zero_of_the_shifts": "The blank only adds HfO₂ to HfO₂, which should shift nothing, yet its vacuum step lies 0.26 ± 0.05 V from that of the stack with no layer, for an unknown cause. So the zero of these shifts is unsure by about that much, and those from the blank were mostly more negative than the measured ones.", "threshold_shift_of_all_cells_V": {"mean": -0.895, "standard_error": 0.082, "cells": 118, "mean_from_the_stack_with_no_layer": -0.644}, "r2SCAN": {"vacuum_step_hafnia_less_silica_eV": -0.733, "slab_gap_eV": 4.025, "highest_filled_state_shares": {"O": 0.94, "Si": 0.0, "Hf": 0.01, "Ra": 0.03, "Ge": 0.02}, "lowest_empty_state_shares": {"O": 0.63, "Si": 0.05, "Hf": 0.13, "Ra": 0.05, "Ge": 0.14}, "threshold_shift_V": -0.152, "largest_force_left_eV_per_angstrom": 0.083, "dopants": {"Ge": {"effective_coordination_number": 3.97, "oxygen_bond_angstrom": 1.764, "share_of_its_oxygens_on_Si": 0.21, "share_of_its_oxygens_on_Hf": 0.43}, "Ra": {"effective_coordination_number": 5.96, "oxygen_bond_angstrom": 2.79, "share_of_its_oxygens_on_Si": 0.15, "share_of_its_oxygens_on_Hf": 0.7}}, "Si_O_Si_bridges": 45, "oxygens_on_one_Si": 6, "O_O_bonds": 0}, "structure_from_the_learned_potentials": {"cell_angstrom": [10.5, 10.5, 30.0], "elements": "O Si O O O O Si O O O Si O O Si O O Si Si Si O O Si O O O Si Si O Si O O O Si O O Si Si O O Si O Si O Si O O O O Si Si O O Si O O Si O O Si O O O O O O O Si O O O Si O O O Hf O O O O O Hf O O Hf O O Hf O O O Hf O O O Hf O O O Hf O Hf O O O O O O O O O O O Hf O O Hf Hf Hf O O Hf O O Hf Hf Hf Hf Hf Hf Hf O O O Hf Hf Hf O O O O O O Hf O O O O O O Ra O Ge O O Ge O O Ge Ge Ra Ra O O Ra", "tags": "01001000101100110111010010110011010010011000100000010010000101110110111111221222111211221221211221211122211212222211212222212122211111112111121211111111111111111111", "positions_angstrom": [[7.891, 5.193, 6.558], [9.248, 1.883, 10.752], [6.822, 0.282, 8.288], [1.609, 0.13, 8.239], [2.203, 0.817, 10.299], [0.536, 1.276, 6.117], [8.693, 3.921, 7.222], [8.406, 7.182, 8.26], [2.39, 8.028, 14.012], [0.491, 7.145, 8.152], [8.857, 4.739, 10.316], [7.798, 1.752, 10.093], [2.058, 3.404, 5.608], [9.74, 7.282, 9.198], [9.774, 6.092, 10.325], [6.886, 9.052, 10.39], [4.563, 2.6, 8.497], [1.968, 9.225, 13.066], [3.61, 4.307, 10.841], [7.359, 5.178, 10.678], [5.439, 8.671, 7.991], [9.73, 9.394, 11.501], [3.94, 5.146, 5.47], [1.858, 6.798, 5.879], [5.202, 6.754, 9.845], [4.308, 0.776, 6.168], [6.003, 5.964, 11.024], [0.556, 8.997, 12.303], [6.03, 9.64, 9.142], [7.02, 7.79, 6.085], [6.135, 9.523, 13.066], [4.113, 2.009, 13.755], [7.302, 1.797, 8.554], [9.791, 8.722, 10.013], [4.41, 7.724, 5.724], [0.564, 7.515, 6.556], [6.915, 8.618, 11.97], [9.622, 7.086, 5.928], [4.414, 2.258, 5.42], [3.215, 3.395, 13.548], [9.517, 0.553, 11.675], [1.221, 1.483, 9.041], [6.127, 2.892, 8.595], [3.434, 6.524, 6.206], [4.989, 4.82, 11.547], [3.928, 3.719, 7.542], [5.436, 10.142, 5.811], [4.317, 1.161, 7.76], [8.194, 6.815, 6.679], [3.628, 3.622, 5.953], [8.135, 2.38, 7.27], [3.111, 9.612, 11.984], [0.884, 2.815, 6.538], [3.536, 6.479, 7.815], [10.235, 1.669, 9.508], [1.424, 10.497, 6.617], [8.848, 4.271, 8.783], [2.868, 0.084, 5.88], [5.616, 8.594, 6.375], [9.383, 3.452, 11.226], [0.703, 9.109, 6.298], [6.393, 7.095, 12.119], [2.707, 3.746, 12.059], [4.724, 10.284, 9.943], [10.112, 3.799, 6.449], [3.887, 2.993, 9.921], [3.625, 6.89, 9.37], [1.507, 2.741, 8.054], [2.99, 8.378, 9.719], [8.497, 8.752, 12.348], [3.193, 9.931, 10.382], [1.654, 0.042, 14.024], [3.973, 3.429, 18.952], [6.49, 0.66, 20.892], [10.015, 0.691, 23.051], [8.267, 10.075, 22.764], [1.046, 1.235, 18.748], [6.515, 9.753, 24.576], [8.266, 7.352, 22.572], [8.262, 2.102, 22.565], [10.156, 4.992, 18.927], [4.173, 10.213, 15.091], [1.837, 3.762, 17.133], [4.764, 8.606, 24.153], [10.27, 8.638, 20.362], [10.036, 0.935, 20.896], [1.264, 8.607, 24.157], [1.263, 4.829, 22.767], [8.239, 0.971, 18.838], [4.764, 10.076, 22.761], [8.264, 3.353, 24.151], [6.511, 3.241, 20.238], [8.265, 4.827, 22.764], [9.638, 3.363, 19.971], [8.433, 7.33, 20.422], [3.015, 2.06, 24.52], [3.019, 7.312, 24.529], [1.186, 6.4, 18.706], [6.514, 5.94, 23.055], [2.947, 1.392, 20.878], [9.839, 10.147, 19.095], [9.276, 3.879, 14.444], [4.762, 4.828, 22.765], [6.511, 7.312, 24.524], [6.513, 2.061, 24.518], [2.982, 6.075, 20.919], [4.962, 7.545, 14.941], [4.76, 7.353, 22.569], [2.872, 8.515, 19.989], [4.762, 2.102, 22.564], [10.011, 2.059, 24.523], [1.264, 10.077, 22.764], [3.014, 0.691, 23.049], [1.261, 7.355, 22.574], [0.041, 9.608, 17.394], [8.135, 2.223, 20.468], [8.266, 8.605, 24.155], [3.209, 6.356, 14.833], [3.013, 9.753, 24.577], [1.261, 2.104, 22.567], [4.763, 3.353, 24.15], [10.016, 9.752, 24.58], [10.012, 7.31, 24.533], [1.358, 7.383, 20.503], [10.014, 5.943, 23.058], [1.152, 2.29, 20.507], [1.262, 3.355, 24.153], [6.516, 0.69, 23.049], [3.013, 5.943, 23.057], [6.511, 10.268, 19.109], [5.075, 1.027, 18.625], [1.486, 4.066, 19.743], [8.097, 8.912, 19.146], [0.535, 4.017, 15.336], [2.926, 5.088, 18.562], [4.766, 2.204, 20.248], [6.513, 4.501, 24.578], [8.533, 6.133, 18.859], [5.389, 8.679, 19.107], [10.065, 6.079, 20.913], [6.903, 4.718, 16.072], [10.013, 4.5, 24.58], [4.638, 7.321, 20.393], [3.012, 4.501, 24.58], [3.192, 6.159, 16.764], [4.641, 6.084, 18.885], [6.735, 9.468, 15.95], [1.389, 5.579, 14.633], [0.122, 1.992, 16.121], [6.565, 6.924, 17.175], [1.929, 2.789, 14.37], [8.287, 3.722, 15.892], [2.916, 5.615, 10.156], [7.732, 2.097, 16.096], [5.542, 9.179, 14.715], [2.777, 1.177, 16.471], [4.007, 4.59, 14.265], [2.968, 0.986, 14.674], [1.42, 2.031, 17.23], [9.119, 0.048, 15.239], [5.255, 2.743, 16.538], [6.563, 6.664, 20.902], [9.657, 4.405, 16.994], [2.672, 8.965, 17.35]]}, "structure_after_r2SCAN": {"cell_angstrom": [10.5, 10.5, 30.0], "elements": "O Si O O O O Si O O O Si O O Si O O Si Si Si O O Si O O O Si Si O Si O O O Si O O Si Si O O Si O Si O Si O O O O Si Si O O Si O O Si O O Si O O O O O O O Si O O O Si O O O Hf O O O O O Hf O O Hf O O Hf O O O Hf O O O Hf O O O Hf O Hf O O O O O O O O O O O Hf O O Hf Hf Hf O O Hf O O Hf Hf Hf Hf Hf Hf Hf O O O Hf Hf Hf O O O O O O Hf O O O O O O Ra O Ge O O Ge O O Ge Ge Ra Ra O O Ra", "tags": "01001000101100110111010010110011010010011000100000010010000101110110111111221222111211221221211221211122211212222211212222212122211111112111121211111111111111111111", "positions_angstrom": [[7.891, 5.193, 6.558], [9.248, 1.89, 10.746], [6.822, 0.282, 8.288], [1.609, 0.13, 8.239], [2.211, 0.832, 10.285], [0.536, 1.276, 6.117], [8.693, 3.921, 7.222], [8.406, 7.182, 8.26], [2.24, 8.242, 14.128], [0.491, 7.145, 8.152], [8.853, 4.748, 10.319], [7.8, 1.765, 10.082], [2.058, 3.404, 5.608], [9.74, 7.282, 9.198], [9.784, 6.088, 10.312], [6.89, 9.036, 10.362], [4.563, 2.6, 8.497], [1.89, 9.359, 13.069], [3.593, 4.317, 10.834], [7.355, 5.193, 10.659], [5.439, 8.671, 7.991], [9.685, 9.399, 11.498], [3.94, 5.146, 5.47], [1.858, 6.798, 5.879], [5.2, 6.754, 9.837], [4.308, 0.776, 6.168], [5.996, 5.967, 11.028], [0.531, 9.02, 12.259], [6.03, 9.64, 9.142], [7.02, 7.79, 6.085], [6.014, 9.579, 12.946], [3.967, 2.172, 13.799], [7.302, 1.797, 8.554], [9.756, 8.725, 10.001], [4.41, 7.724, 5.724], [0.564, 7.515, 6.556], [6.871, 8.639, 11.96], [9.622, 7.086, 5.928], [4.414, 2.258, 5.42], [3.054, 3.537, 13.553], [9.491, 0.559, 11.655], [1.221, 1.483, 9.041], [6.127, 2.892, 8.595], [3.434, 6.524, 6.206], [4.985, 4.811, 11.522], [3.928, 3.719, 7.542], [5.436, 10.142, 5.811], [4.317, 1.161, 7.76], [8.194, 6.815, 6.679], [3.628, 3.622, 5.953], [8.135, 2.38, 7.27], [3.078, 9.608, 11.982], [0.884, 2.815, 6.538], [3.536, 6.479, 7.815], [10.234, 1.68, 9.496], [1.424, 10.497, 6.617], [8.848, 4.271, 8.783], [2.868, 0.084, 5.88], [5.616, 8.594, 6.375], [9.373, 3.458, 11.222], [0.703, 9.109, 6.298], [6.383, 7.103, 12.112], [2.637, 3.798, 12.014], [4.725, 10.284, 9.942], [10.112, 3.799, 6.449], [3.877, 3.001, 9.91], [3.627, 6.897, 9.372], [1.507, 2.741, 8.054], [2.996, 8.388, 9.701], [8.45, 8.783, 12.35], [3.193, 9.936, 10.392], [1.554, 0.261, 13.871], [3.896, 3.861, 19.047], [6.32, 1.031, 21.011], [9.847, 1.101, 23.151], [8.1, 10.485, 22.864], [0.909, 1.559, 18.812], [6.348, 10.163, 24.676], [8.098, 7.761, 22.672], [8.095, 2.511, 22.664], [9.985, 5.356, 19.026], [4.047, 10.322, 15.043], [1.84, 3.932, 17.11], [4.596, 9.015, 24.253], [10.106, 9.001, 20.443], [9.883, 1.314, 20.995], [1.096, 9.017, 24.256], [1.096, 5.238, 22.866], [8.086, 1.345, 18.955], [4.596, 10.486, 22.861], [8.096, 3.762, 24.25], [6.375, 3.631, 20.447], [8.097, 5.236, 22.864], [9.474, 3.768, 20.132], [8.265, 7.699, 20.493], [2.848, 2.47, 24.62], [2.851, 7.721, 24.629], [1.052, 6.746, 18.781], [6.347, 6.35, 23.155], [2.802, 1.796, 20.969], [9.67, 10.492, 19.163], [9.126, 4.169, 14.582], [4.594, 5.238, 22.865], [6.343, 7.722, 24.624], [6.346, 2.47, 24.618], [2.806, 6.467, 21.064], [4.842, 7.663, 14.834], [4.593, 7.762, 22.669], [2.68, 8.909, 20.136], [4.594, 2.511, 22.664], [9.843, 2.469, 24.623], [1.096, 10.486, 22.863], [2.846, 1.101, 23.149], [1.093, 7.764, 22.674], [-0.15, 9.919, 17.483], [7.99, 2.595, 20.571], [8.098, 9.014, 24.255], [3.085, 6.524, 14.809], [2.845, 10.163, 24.676], [1.093, 2.514, 22.666], [4.595, 3.762, 24.25], [9.848, 10.161, 24.68], [9.844, 7.719, 24.632], [1.196, 7.739, 20.596], [9.846, 6.352, 23.158], [0.997, 2.63, 20.568], [1.095, 3.764, 24.252], [6.348, 1.099, 23.148], [2.845, 6.352, 23.157], [6.35, 10.665, 19.233], [4.996, 1.48, 18.7], [1.325, 4.38, 19.732], [7.913, 9.287, 19.259], [0.422, 4.24, 15.378], [2.751, 5.398, 18.552], [4.632, 2.613, 20.329], [6.346, 4.91, 24.678], [8.393, 6.523, 18.926], [5.186, 9.109, 19.201], [9.901, 6.455, 21.014], [6.828, 4.993, 16.291], [9.846, 4.91, 24.68], [4.442, 7.731, 20.474], [2.844, 4.91, 24.68], [3.028, 6.36, 16.725], [4.33, 6.577, 18.921], [6.658, 9.611, 15.769], [1.268, 5.746, 14.544], [-0.007, 2.236, 16.152], [6.397, 7.27, 17.249], [1.752, 2.984, 14.354], [8.178, 3.964, 16.061], [2.909, 5.63, 10.142], [7.588, 2.345, 16.176], [5.416, 9.293, 14.616], [2.614, 1.292, 16.463], [3.861, 4.752, 14.214], [2.857, 1.101, 14.684], [1.307, 2.234, 17.237], [8.986, 0.328, 15.213], [5.052, 3.066, 16.504], [6.384, 7.062, 20.979], [9.6, 4.644, 17.131], [2.531, 9.144, 17.443]]}, "run_times": ["melt and quench of 2 cells with the learned potential PET-MAD, 64 runs (164 atoms): 2,034 to 4,594 s each on 4 vCPUs (AMD EPYC, Intel Xeon).", "r²SCAN relaxation, 128 runs (164 atoms): 271 to 3,019 s each on 16 vCPUs (AMD EPYC, Intel Xeon).", "HSE06 single point, 4 runs (164 atoms): 438 to 837 s each on 16 vCPUs (AMD EPYC, Intel Xeon)."]}